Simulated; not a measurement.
{"formula": "Sc0.5Np0.5N", "space_group": "Fm-3m", "property": "random alloy", "of": {"alloy": "Sc1-xNpxN", "x": 0.5}, "method": {"name": "r²SCAN on a special quasirandom cell of 60 atoms, at 0 K and without the entropy of mixing", "program": "The DFT code, and icet 4.0 for the arrangement", "known_error": "We have no test on such alloys, and in our tests on eight alloys of two metals, the mixing energy missed the measured or fitted one by 17 meV per atom on average, and by 48 in Cu–Au."}, "notes": ["The cell's spins were started in the ferromagnetic order that was found for NpN. No other start was tried, so a lower state may exist, and a real alloy's spins may be disordered. The mixing energy is taken from each end member's own lowest state, which for ScN has no moments.", "The distances are means over each shared site's 6 nearest atoms.", "A partly filled 5f shell has several states in r²SCAN, and a calculation can end in one that is up to 0.1 eV per atom above the lowest, with another gap and another ranking of the magnetic orders. In our tests, r²SCAN's volumes for metals with moments on uranium, plutonium or americium ran from 6% too small to 15% too large.", "The moments on neptunium are the spins alone, without the orbital moment, which opposes the spin and is usually as large or larger. The real moments on neptunium, and their order, may be quite different, and in many such metals they vanish.", "Neptunium has no stable isotope, so this crystal is radioactive."], "caution": "Some of these results are doubtful; see the notes after them.", "structure": {"cell": {"a": 4.74}, "sites": [[{"Sc": 0.5, "Np": 0.5}, "4a", 0, 0, 0], ["N", "4b", 0.5, 0.5, 0.5]], "relaxed_in": "r²SCAN", "starting_structure": "one between the relaxed ScN and NpN, both begun in the structure of ScN, which is a measured one from the Crystallography Open Database"}, "values": {"mixing_energy_meV_per_atom": 67.0, "interaction_parameter_eV_per_shared_site": 0.536, "formation_energy_eV_per_atom": -1.8, "net_spin_moment_μB_per_atom": 0.85, "mean_sizes_of_spin_moments_in_atomic_spheres_μB": {"Np": 2.83, "N": 0.09}, "density_g_per_cm3": 9.67, "volume_Å3_per_atom": 13.31, "volume_above_vegards_law_percent": 0.6, "mean_nearest_neighbour_distances_Å": {"Sc–N": 2.32, "Np–N": 2.42}}, "ground_state": {"method": "r²SCAN", "program": "dft", "energy_above_hull_meV_per_atom": 67}, "notes_on_the_results": {"notes": ["Those differ slightly, which adds to the error of any difference between the runs, and can by itself fail a check.", "The cell has no gap in r²SCAN, so HSE06 wasn't run.", "The mixing energy takes the end members on the cell's own k-points, and would be 66.9 meV per atom with them on their usual meshes. In our tests on small cells of metals, the k-points left errors of up to 4 meV per atom in the mixing energy.", "A partly filled f shell can settle in other orbitals in the cell than in the more symmetric end members, which would shift the mixing energy.", "The structure is the supercell's average, in ScN's symmetry, and the atoms lie up to 0.19 Å from its sites. A learned potential took the relaxation's first steps, and DFT finished it.", "The formation energy is relative to α-Np, hcp Sc (ferromagnetic in r²SCAN, unlike the real metal; the moments lower that metal by about 40 meV per Sc atom) and N₂ molecules."]}, "run_times": {"this_property": ["r²SCAN single point, 5 runs (2 atoms): from 2 s (7×7×7 k-mesh, spin-polarised) to 2 s (8×8×8 k-mesh, light settings) on 4 vCPUs (AMD EPYC), summing to 10 s.", "r²SCAN relaxation (2 atoms, 9×9×9 k-mesh, 4 steps): 2 s on 4 vCPUs (AMD EPYC).", "r²SCAN single point with band energies, 2 runs (2 atoms, 10×10×10 k-mesh): 2 s (bands at 12 k-points) and 3 s (bands at 177 k-points) on 4 vCPUs (AMD EPYC).", "The learned potential PET-OMat, first guess at the structure, which DFT may not use (2 atoms): 5 s on 4 vCPUs (AMD EPYC).", "r²SCAN single point, 7 runs (spin-polarised): from 3 s (2 atoms, 7×7×7 k-mesh) to 31 s (8 atoms, 432 k-points, light settings) on 4 vCPUs (Intel Xeon), summing to 2.2 min.", "r²SCAN single point, 3 runs (spin-polarised): from 35 s (2 atoms, 3,600 k-points) to 90 min (60 atoms, 120 k-points) on 16 vCPUs, summing to 92 min.", "r²SCAN relaxation, 3 runs (2 atoms, spin-polarised): from 31 s (15×15×15 k-mesh, 6 steps) to 43 s (20×20×20 k-mesh, 4 steps) on 4 vCPUs (Intel Xeon), summing to 1.8 min.", "r²SCAN relaxation, 5 runs (spin-polarised): from 24 s (4 atoms, 784 k-points, 6 steps) to 2.0 h (60 atoms, 60 k-points, 6 steps) on 16 vCPUs, summing to 2.1 h.", "r²SCAN single point with band energies (2 atoms, 20×20×20 k-mesh, bands at 232 k-points, spin-polarised): 18 s on 4 vCPUs (Intel Xeon).", "The learned potential PET-OMat, relaxations of the shaken end members, with the choice of their supercell (60 atoms): 20 s on 4 vCPUs (Intel Xeon).", "icet and the learned potential PET-OMat, search for a special quasirandom structure, and its relaxation to start DFT from (60 atoms): 25 s on 4 vCPUs (Intel Xeon).", "r²SCAN relaxation, with its SCF unconverged (60 atoms, 60 k-points, spin-polarised): 51 min on 16 vCPUs (Intel Xeon).", "r²SCAN relaxation, out of memory (60 atoms, 60 k-points, spin-polarised): 4 s on 32 vCPUs (Intel Xeon).", "r²SCAN single point (2 atoms, 3,600 k-points): 28 s on 4 vCPUs (Intel Xeon).", "Together these used 72 vCPU-hours.", "Its runs, timed or not, include those on its pure end members."]}}